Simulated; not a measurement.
{"material": "amorphous In₂O₃", "defect": "Al in place of In", "method": "These results are calculated by density functional theory, in the hybrid HSE06 unless a key names another functional. The film is modelled by 6 periodic cells, with no surface, which were chosen from 8 for a low energy and a wide gap. First the learned potential PET-MAD-S 1.6 quenched them from the melt at about 60 K/ps, with springs to keep hot anions from pairing. r²SCAN then aged each by keeping whichever of over 100 local disturbances lowered it, and r²SCAN+rVV10 relaxed it to zero stress. Plain r²SCAN then relaxed its atoms once more. Each site is a random In atom of a cell. The film only relaxes about the defect, and isn't melted or annealed with it, so an impurity that was there during growth may be bonded otherwise. Our plane-wave PAW DFT code relaxed each charge at fixed volume and spin, first in r²SCAN (500 eV) from distorted starts and from the neighbouring charges' structures, and then in HSE06 (450 eV) from the best of those, at the k-point (¼, ¼, ¼), with Γ too for the band edges. Spin–orbit coupling and zero-point motion are left out. Charged cells have Kumagai and Oba's correction, and vertical levels that of Gake et al., both in our own code, with the film's dielectric constants from perturbation theory in r²SCAN, at Γ in one to three of its cells.", "known_error": "In our tests, mostly on vacancies, H and main-group guests in oxides and nitrides, a site's thermodynamic level in HSE06 moved by 0.05 eV in VASP at the same structures (root mean square), by 0.2 in a cell four times as large, and by 0.2 with 60% more starts, which moved a mean of six sites by 0.1. Most hardly moved, and a few by 1 eV or more. Those starts moved HSE06's vertical levels by 0.4 eV, and formation energies in both HSE06 and r²SCAN by 0.2, apart from two sites in Si₃N₄. Where we compared them, HSE06's gaps of such cells lay from about 1.5 eV under measured ones (SiO₂ and AlN) to about 1 over (Nb₂O₅), so whether a level near an edge is in a real film's gap isn't settled.", "check_against_measurements": "In HSE06, eleven vertical levels in amorphous oxides were 0.9 eV from measured absorption, photoemission and detrapping energies (root mean square), which misses our bar of 0.6, though an absorption also has the attraction that these leave out. The error in a change was 1.2 eV, against 2.1 for predicting none. HSE06's thermodynamic levels in two silicate glasses failed against redox potentials in melts: under 80% of pairs were in order, and changes were worse than predicting none. A melt compensates each charge and these cells don't, and the errors follow the defect's charge, by about 1 eV for each unit.", "definitions": "A level is the Fermi level at which two relaxed charges are equal in energy, whatever barrier lies between them. A vertical level keeps the atoms of its first charge, and has no attraction between electron and hole. Each method's edges are its own highest filled and lowest empty levels of the same cell with nothing added. They can be tail states, and they and the film's own traps can lie on the miscoordinated atoms that a fast quench leaves. U is the level at which a charge gains an electron less that at which it loses one. It is given only at sites where every carrier is on or beside the defect, and the spin on the Al changes in both steps with no bond between anions made or broken, so its mean needn't be the difference of the mean levels. A carrier counts as spread if under about half of it lies in a sphere of 15 atoms' volume. So small a cell can't hold a shallow, hydrogen-like state. A state with no unpaired electron is spin-restricted. Each method has its own state of each charge, which is the lowest that it found, except that one with a spread carrier has to be 0.7 eV lower to count, and one with a carrier trapped elsewhere 0.5 eV. Charges that weren't tried can be lower, as the film itself can trap further carriers. A bond is any contact within 0.45 Å of the covalent radii's sum that no third atom bridges at over 80°. Formation energies have the Fermi level at the method's own valence edge, and exchange atoms with fcc Al and tetragonal In. They leave out what the glass itself gained, where undoing the defect shows a gain. If the Al held all the change, its formal valence would be the charge plus 3. An atom's spin or share is that in its Voronoi cell.", "charges_tried": ["+1", "0", "−1"], "site": "5 of 6", "place_angstrom": [4.67, 5.06, 7.81], "bonds_of_the_In_that_was_there_in_r2scan": "O at 2.08, O at 2.14, O at 2.16, O at 2.18, O at 2.26, O at 2.27 Å", "the_host_cells_atoms_by_number_of_bonds_in_r2scan": {"In": {"4": 1, "5": 16, "6": 25}, "O": {"3": 18, "4": 45}}, "structure_before_relaxing_made_from_the_r2scan_host": {"lattice_angstrom": [[11.082, 0.088, -0.515], [0.084, 11.219, 0.023], [-0.516, 0.017, 11.372]], "positions_angstrom": {"In1": [3.21, 7.1, 1.6], "In2": [7.76, 7.06, 2.15], "In3": [7.23, 2.77, 7.62], "In4": [1.59, 1.68, 11.07], "In5": [4.17, 2.0, 8.85], "In6": [0.44, 5.51, 0.31], "In7": [4.69, 6.57, 4.82], "In8": [-0.03, 9.4, 11.03], "In9": [6.62, 4.74, 10.38], "In10": [10.27, 2.87, 4.94], "In11": [2.03, 4.19, 6.14], "In12": [7.79, 0.8, 4.27], "In13": [5.88, 9.59, 2.87], "In14": [7.46, 8.31, 5.59], "In15": [10.37, 0.81, 7.76], "In16": [8.93, 3.39, 1.87], "In17": [9.41, 5.43, 7.63], "In18": [0.04, 0.72, 2.55], "In19": [10.26, 8.63, 7.57], "In20": [7.61, 4.67, 4.9], "In21": [3.17, 10.27, 1.17], "In22": [5.38, -0.2, 6.3], "In23": [1.41, 6.4, 8.99], "In24": [2.42, 9.97, 8.76], "In25": [5.77, 4.24, 2.2], "In26": [1.27, 4.18, 2.99], "In27": [5.88, 1.47, 0.74], "In28": [9.35, 2.78, 10.25], "In29": [10.54, 6.9, 4.77], "In30": [8.58, 10.85, 1.21], "In31": [5.67, 8.15, 8.27], "In32": [0.11, 8.11, 2.44], "In33": [7.49, 10.87, 8.99], "In34": [2.67, 9.39, 4.57], "In35": [10.71, 10.42, 4.84], "In36": [3.27, 1.39, 3.31], "In37": [5.89, 9.52, -0.27], "In38": [2.15, 0.8, 6.39], "In39": [2.9, 4.56, 11.06], "In40": [8.24, 7.45, 10.25], "In41": [4.92, 3.01, 5.35], "O42": [6.7, 10.21, 4.72], "O43": [1.82, 8.74, 1.4], "O44": [0.97, 8.45, 9.26], "O45": [10.6, 10.17, 0.95], "O46": [9.93, 4.34, 0.31], "O47": [9.5, 8.92, 5.66], "O48": [8.37, 2.82, 3.85], "O49": [9.68, 10.19, 8.94], "O50": [6.86, 9.66, 7.29], "O51": [3.96, 1.11, 5.29], "O52": [8.23, 4.2, 9.09], "O53": [4.55, 5.49, 1.16], "O54": [7.71, 6.32, 0.2], "O55": [0.66, 10.52, 7.33], "O56": [10.6, 7.63, -0.2], "O57": [1.55, 10.74, 10.7], "O58": [6.84, 0.37, 2.34], "O59": [4.86, 2.38, 2.39], "O60": [2.57, 0.8, 8.45], "O61": [7.72, 5.04, 2.74], "O62": [6.73, 0.17, 10.93], "O63": [2.75, 3.33, 4.2], "O64": [5.63, 3.45, 9.09], "O65": [1.21, 6.13, 2.27], "O66": [6.93, 8.95, 9.85], "O67": [3.42, 7.65, 3.67], "O68": [1.97, 0.9, 1.71], "O69": [6.42, 7.64, 3.71], "O70": [8.74, 7.32, 8.28], "O71": [9.57, 11.17, 3.2], "O72": [7.42, 9.04, 1.39], "O73": [0.33, 4.84, 4.98], "O74": [9.01, 3.77, 6.41], "O75": [10.92, 2.77, 2.84], "O76": [11.05, 2.01, 9.34], "O77": [1.33, 0.1, 4.44], "O78": [5.76, 7.34, 6.39], "O79": [4.69, 11.21, 0.14], "O80": [4.67, 8.66, 1.22], "O81": [0.08, 6.66, 7.31], "O82": [2.88, 4.98, 8.99], "O83": [5.43, 4.7, 4.19], "O84": [6.99, 3.3, 0.66], "O85": [9.53, 1.6, 0.71], "O86": [5.79, 12.0, 8.19], "O87": [5.74, 6.25, 9.14], "O88": [3.49, 2.55, 10.79], "O89": [9.59, 0.9, 5.74], "O90": [1.75, 3.68, 0.8], "O91": [9.65, 7.33, 2.91], "O92": [4.15, 9.03, 9.37], "O93": [0.89, 2.47, 6.62], "O94": [6.27, 4.3, 6.54], "O95": [0.7, 8.58, 4.52], "O96": [3.92, 10.51, 3.19], "O97": [3.43, 9.99, 6.46], "O98": [1.84, 6.4, 11.13], "O99": [6.57, 1.68, 5.75], "O100": [8.49, 1.46, 8.64], "O101": [3.35, 5.79, 6.27], "O102": [3.7, 3.16, 7.07], "O103": [-0.19, 5.17, 9.62], "O104": [8.58, 6.38, 5.56], "Al105": [4.67, 5.06, 7.81]}}, "gap_in_hse06_ev": 2.21, "gap_in_r2scan_ev": 1.24, "levels": [{"charges": "+1/0", "above_valence_edge_in_hse06_ev": 0.86, "below_conduction_edge_in_hse06_ev": 1.36, "above_valence_edge_in_r2scan_ev": 0.21, "notes_on_hse06": ["Here the spin changes on the atoms beside the Al, and hardly on the Al itself."]}, {"charges": "0/−1", "above_valence_edge_in_hse06_ev": null, "below_conduction_edge_in_hse06_ev": null, "notes_on_hse06": ["Here there is no value, as a carrier is spread over the cell at charge −1."]}], "vertical_levels": [{"from_charge": "+1", "to_charge": "0", "above_valence_edge_in_hse06_ev": 2.36, "below_conduction_edge_in_hse06_ev": -0.15, "notes_on_hse06": ["Here it lies within the conduction band."]}, {"from_charge": "0", "to_charge": "+1", "above_valence_edge_in_hse06_ev": -0.15, "below_conduction_edge_in_hse06_ev": 2.36, "notes_on_hse06": ["Here it lies within the valence band."]}], "states_in_hse06": [{"charge": "+1", "unpaired_electrons": 1, "carriers": "on or beside the defect", "lowest_of_the_charges_tried_at_fermi_levels": "below 0.86 eV", "formation_energy_in_r2scan_ev": -3.63, "correction_included_in_hse06_ev": -0.02, "bonds_of_the_added_Al": "O at 1.88, O at 1.90, O at 1.90, O at 1.92, O at 1.94, O at 1.99 Å", "atoms_with_most_spin": [{"atom": "O87", "spin": 0.87, "from_the_added_atom_angstrom": 1.9, "bonds": "Al at 1.90, In at 2.19 Å"}], "unpaired_electrons_tried_in_either_method": [1], "starts": {"HSE06": 3, "r²SCAN": 13}, "largest_force_ev_per_angstrom": 0.033, "relaxed_positions_of_atoms_that_moved_over_0.15_angstrom": {"In31": [5.47, 8.3, 8.1], "O54": [7.53, 6.36, 0.05], "O64": [5.4, 3.66, 9.11], "O66": [6.79, 8.89, 9.73], "O78": [5.8, 7.49, 6.29], "O82": [3.15, 5.22, 9.02], "O86": [5.84, 12.19, 8.14], "O87": [5.49, 6.2, 8.71], "O94": [6.12, 4.36, 6.69], "O101": [3.56, 5.65, 6.38], "Al105": [4.54, 4.82, 7.82]}}, {"charge": "0", "unpaired_electrons": 0, "lowest_of_the_charges_tried_at_fermi_levels": "above 0.86 eV", "formation_energy_in_r2scan_ev": -3.43, "bonds_of_the_added_Al": "O at 1.85, O at 1.91, O at 1.93, O at 1.96, O at 1.97, O at 2.10 Å", "unpaired_electrons_tried_in_either_method": [0], "starts": {"HSE06": 1, "r²SCAN": 7}, "largest_force_ev_per_angstrom": 0.007, "relaxed_positions_of_atoms_that_moved_over_0.15_angstrom": {"In9": [6.51, 4.82, 10.27], "O64": [5.44, 3.56, 9.04], "O78": [5.69, 7.61, 6.25], "O87": [5.52, 6.11, 8.84], "O94": [6.16, 4.35, 6.63], "O101": [3.56, 5.67, 6.43], "Al105": [4.55, 4.86, 7.88]}}, {"charge": "−1", "unpaired_electrons": 1, "carriers": "some spread over the cell", "bonds_of_the_added_Al": "O at 1.85, O at 1.91, O at 1.93, O at 1.96, O at 1.96, O at 2.08 Å", "atoms_with_most_spin": [{"atom": "In15", "spin": 0.02, "from_the_added_atom_angstrom": 6.8, "bonds": "O at 2.10, O at 2.15, O at 2.16, O at 2.17, O at 2.28 Å"}], "unpaired_electrons_tried_in_either_method": [1], "starts": {"HSE06": 2, "r²SCAN": 9}, "largest_force_ev_per_angstrom": 0.004, "relaxed_positions_of_atoms_that_moved_over_0.15_angstrom": {"In9": [6.51, 4.82, 10.27], "O64": [5.45, 3.55, 9.04], "O78": [5.69, 7.61, 6.25], "O87": [5.52, 6.1, 8.84], "O94": [6.15, 4.36, 6.62], "O101": [3.56, 5.68, 6.44], "Al105": [4.56, 4.85, 7.88]}}]}